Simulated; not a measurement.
{"formula": "K2RaSnPo4", "space_group": "I-42m", "property": "effective masses", "method": {"name": "r²SCAN+rVV10 without spin–orbit coupling or phonons, as the bare bands' conductivity masses, averaged over each edge's carriers at 300 K", "program": "The DFT code and BoltzTraP2 26.3.1", "known_error": "Without spin–orbit coupling, masses in compounds of Tl, Pb, Bi, Po or At can be far off, and in our tests on two lead chalcogenides were about four times the measured ones or more."}, "notes": ["A carrier's mass is the harmonic mean over directions.", "The distance to the next band is the least at one k-point, among the states within 0.1 eV of the edge.", "Spin–orbit coupling on its heavy atoms can change the masses markedly.", "Coordinates of k are in the reciprocal axes of the conventional cell.", "The remaining notes are on the crystal's structure and ground state.", "Nearly all the compounds of Po and Ra from which the hull is built are copies of like elements' compounds, so a missing competing phase is likelier than usual.", "The ground state's two gaps alone don't show whether spin–orbit coupling has inverted the bands.", "Without spin–orbit coupling, the gap in r²SCAN+rVV10 of a compound of Pb, Bi or Po can be far wider than the real one, as it is in PbTe and Bi₂Te₃.", "With spin–orbit coupling a gap in r²SCAN+rVV10 is usually too narrow, unless the bands are inverted, so it needn't be nearer the real one than the gap without."], "caution": "Some of these results are doubtful; see the notes after them.", "structure": {"cell": {"a": 8.601, "c": 8.662}, "sites": [["K", "4c", 0, 0.5, 0], ["Ra", "2a", 0, 0, 0], ["Sn", "2b", 0, 0, 0.5], ["Po", "8i", 0.1962, 0.1962, 0.3102]], "relaxed_in": "r²SCAN+rVV10", "starting_structure": "a guess, made by putting other elements into another crystal's structure, with its cell estimated from like compounds, by learned potentials and a fit to DFT's volumes"}, "values": {"electron_mass_mₑ": 0.34, "electron_masses_by_direction_mₑ": {"in the ab plane": 0.36, "along c": 0.31}, "electron_density_of_states_mass_mₑ": 0.33, "effective_density_of_conduction_states_at_300_K_per_cm3": 4.7e+18, "conduction_bottom_at": "zone-boundary point k = (0, 0, 1)", "distance_to_the_next_conduction_band_eV": 1.63, "hole_mass_mₑ": 0.79, "hole_masses_by_direction_mₑ": {"in the ab plane": 0.56, "along c": 4.2}, "hole_density_of_states_mass_mₑ": 1.1, "effective_density_of_valence_states_at_300_K_per_cm3": 2.7e+19, "valence_top_at": "zone-boundary point k = (0, 0, 1)", "distance_to_the_next_valence_band_eV": 0.21}, "ground_state": {"method": "r²SCAN+rVV10", "program": "dft", "energy_above_hull_meV_per_atom": 0, "magnetic_order": "none"}, "notes_on_the_results": {"notes": ["Spin–orbit coupling may invert these bands, which would make these masses false."]}, "run_times": {"this_property": ["r²SCAN+rVV10 single point with band energies (8 atoms, 72 k-points, bands at 27 k-points): 91 s on 4 vCPUs (Intel Xeon).", "r²SCAN+rVV10 single point with band energies, 5 runs (8 atoms, 72 k-points): from 29 s (bands at 57 k-points) to 94 s (bands at 320 k-points) on 16 vCPUs (Intel Xeon), summing to 4.7 min.", "BoltzTraP2, band interpolation and Boltzmann transport (8 atoms, 5 bands, 328 irreducible k-points): 9 s on 4 vCPUs (Intel Xeon).", "Together these used 81 vCPU-minutes."]}}